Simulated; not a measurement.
{"formula": "CsAuUS3", "space_group": "Cmcm", "property": "electric field gradients and quadrupole couplings", "method": {"name": "r²SCAN+rVV10", "program": "dft", "known_error": "These runs use the DFT code's usual PAW data, as the ground state did."}, "notes": ["The gradients are for atoms at rest. Vzz is the tensor's principal value of largest size. A coupling is the size of eQVzz/h, for the isotope's tabulated quadrupole moment Q (Stone, IAEA, INDC(NDS)-0833, 2021). A site's number counts its element's sites in the structure's order.", "Spin–orbit coupling is left out, which can move the gradients at and beside Au and U. In our tests it moved some heavy elements' by next to nothing, and Bi's in Bi₂Se₃ by over half.", "The gradients are those of the magnetic state, whose order, uneven filling of the orbitals or slight distortion can give a site a gradient or an asymmetry that the structure's symmetry forbids. Where it makes a site's atoms differ, the largest is given. An NQR line leaves out the hyperfine field of that order, which would split it.", "The remaining notes are on the crystal's structure and ground state.", "A partly filled 5f shell has several states in r²SCAN, and a calculation can end in one that is up to 0.1 eV per atom above the lowest, with another gap and another ranking of the magnetic orders.", "The ground state's moments on uranium are the spins alone, without the orbital moments that spin–orbit coupling brings. The real moments on uranium, and their order, may be quite different, or they may vanish.", "r²SCAN puts the filled 5f levels of uranium too high and the empty ones too low, so the real gap may be much wider than r²SCAN's.", "The ground state's two gaps alone don't show whether spin–orbit coupling has inverted the bands.", "With spin–orbit coupling a gap in r²SCAN+rVV10 is usually too narrow, unless the bands are inverted, so it needn't be nearer the real one than the gap without.", "r²SCAN+rVV10 can choose the wrong magnetic order, or give one to a crystal that really has none."], "caution": "Some of these results are doubtful; see the notes after them.", "structure": {"cell": {"a": 4.07, "b": 15.323, "c": 10.399}, "sites": [["Cs", "4c", 0, 0.2594, 0.25], ["Au", "4c", 0, 0.5535, 0.25], ["U", "4a", 0, 0, 0], ["S", "4c", 0, 0.946, 0.25], ["S", "8f", 0, 0.381, 0.5392]], "relaxed_in": "r²SCAN+rVV10", "starting_structure": "a calculated one from the Open Quantum Materials Database"}, "values": {"sites": {"Cs": {"Vzz_1e21_V_per_m2": 8.05, "asymmetry": 0.45, "isotope": "133Cs", "quadrupole_coupling_size_MHz": 0.668, "highest_NQR_line_MHz": 0.14}, "Au": {"Vzz_1e21_V_per_m2": -17.9, "asymmetry": 0.13, "Vzz_axis": "along c", "isotope": "197Au", "quadrupole_coupling_size_MHz": 237, "highest_NQR_line_MHz": 119}, "U": {"Vzz_1e21_V_per_m2": null}, "S1": {"Vzz_1e21_V_per_m2": -5.66, "asymmetry": 0.83, "isotope": "33S", "quadrupole_coupling_size_MHz": 9.5, "highest_NQR_line_MHz": 5.26}, "S2": {"Vzz_1e21_V_per_m2": 9.45, "asymmetry": 0.12, "isotope": "33S", "quadrupole_coupling_size_MHz": 15.9, "highest_NQR_line_MHz": 7.94}}}, "ground_state": {"method": "r²SCAN+rVV10", "program": "dft", "energy_above_hull_meV_per_atom": 0, "magnetic_order": "ferromagnetic", "kind_of_order_is_decided_in_this_method": false}, "notes_on_the_results": {"notes": ["In 10²¹ V/m², Vzz comes out as +23.9 (asymmetry 0.17) at U. That isn't given as a value, since the f shell may be partly filled, and this calculation can't be relied on for which of its orbitals are filled.", "By Löwdin's projections in the DFT code, Au's d orbitals hold 9.63 electrons, and dxy + dx²−y² − (dxz + dyz)/2 − dz² is +0.11, with z along the axis of Vzz. These counts move charge from anions to cations, so they compare only between sites with like neighbours, and to about 0.03 electron. A positive imbalance makes Vzz more positive, but uneven p orbitals, which aren't counted, often outweigh it.", "The gradient at Au is less sure than the known error says. Those of linear gold(I) were 11 to 38% too small, and those of square-planar gold(III) up to 1.9 mm/s off, most of all where the measured one is near zero.", "Where the asymmetry is near 1, Vzz's sign and axis say little.", "The remaining notes are on the crystal's structure and ground state.", "The magnetic order is undecided, since the lowest states are too close to rank with confidence.", "The magnetic order is in doubt, since the runs that ranked the orders may have filled the orbitals differently."]}, "run_times": {"this_property": ["r²SCAN+rVV10 single point with electric field gradients (12 atoms, 120 k-points, spin-polarised): 1.9 min on 4 vCPUs (Intel Xeon).", "r²SCAN+rVV10 single point (12 atoms, 120 k-points, spin-polarised): 4.6 min on 16 vCPUs (Intel Xeon).", "Together these used 82 vCPU-minutes."]}}